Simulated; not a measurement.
{"formula": "C8H14B2F8N2", "space_group": "P2_1/c", "property": "relaxed structure and formation energy", "method": {"name": "r²SCAN+rVV10", "program": "dft", "known_error": "On molecular and organic crystals with hydrogen in our tests, none with a Hubbard U, it put 14 formation energies 0.1 eV per atom below their measured enthalpies, and made volumes 5% too small, on average. Its competing phases and elements may have used any of our builds. Put on one zero, their energies agreed within 0.13 meV per atom in nine of ten, but about one magnetic run in fifty ended in another state."}, "notes": ["The hull is built from a list of measured and predicted phases of these elements, in the same method. Most of those were relaxed by a learned potential and then loosely by DFT, which in a few left the potential's cell as it was.", "The formation energy leaves out zero-point energy, which matters with so much hydrogen.", "The cohesive energy is relative to free atoms, and not to free molecules.", "An organic compound can lie far above the hull and still keep, since its bonds change only over high barriers.", "The groups are judged by their atoms' distances, and leave out bonds to metals.", "A label such as C1 counts that element's sites, in the structure's order.", "The formation energy is relative to graphite, H₂ molecules, α-rhombohedral B, N₂ molecules and F₂ molecules.", "Our list of phases has no other structure of this formula, so none was compared.", "In a crystal of molecules, the gap in r²SCAN+rVV10 was typically 35 to 45% narrower than by G₀W₀ in our tests."], "values": {"formation_energy_eV_per_atom": -1.019, "energy_above_hull_meV_per_atom": 162, "cohesive_energy_eV_per_atom": 4.66, "band_gap_eV": 3.7, "gap_is_direct": true, "least_direct_gap_eV": 3.7, "density_g_per_cm3": 1.64, "volume_Å3_per_atom": 9.27, "magnetic_order": "none", "covalent_groups_of_non_metals_per_formula_unit": {"C8H14N2": 1, "BF4": 2}, "dimensions_of_bonding": 0, "is_polar": false, "nearest_neighbours_Å": {"C–H": 1.08, "C–N": 1.34, "B–F": 1.4}, "neighbours": {"C1 and C2": "1 H at 1.08 Å, 1 N at 1.34 Å and 1 C at 1.38 Å (N–C–C 119 to 120°)", "C3": "3 H at 1.09 Å and 1 C at 1.52 Å", "C4": "2 H at 1.09 Å (109° apart), 1 N at 1.49 Å and 1 C at 1.52 Å (N–C–C 110°)", "H1, H2, H3, H4, H5, H6 and H7": "1 C at 1.08 to 1.09 Å", "B": "4 F (2 at 1.40 and 2 at 1.41 Å)", "N": "3 C (2 at 1.34 and 1 at 1.49 Å)", "F1, F2, F3 and F4": "1 B at 1.40 to 1.41 Å"}, "lowest_mixture_of_other_formulas": [{"formula": "NH4BF4", "space_group": "Pnma", "share_of_atoms": 0.588, "formation_energy_eV_per_atom": -1.911, "structure_is_from": "the Materials Project"}, {"formula": "CH4", "space_group": "I-43m", "share_of_atoms": 0.221, "formation_energy_eV_per_atom": -0.258, "structure_is_from": "the Materials Project"}, {"formula": "C", "share_of_atoms": 0.191}], "energy_above_that_mixture_meV_per_atom": 162}, "structure": {"cell": {"a": 9.204, "b": 5.946, "c": 13.474, "beta": 121.24}, "sites": [["C", "4e", 0.0572, 0.1326, 0.0948], ["C", "4e", 0.0966, 0.5233, 0.4523], ["C", "4e", 0.3044, 0.0996, 0.5078], ["C", "4e", 0.3161, 0.2253, 0.0937], ["H", "4e", 0.1052, 0.2383, 0.1706], ["H", "4e", 0.1751, 0.5368, 0.4146], ["H", "4e", 0.1989, -0.0142, 0.4842], ["H", "4e", 0.2878, 0.1761, 0.429], ["H", "4e", 0.3442, 0.2006, 0.6755], ["H", "4e", 0.4108, 0.0967, 0.111], ["H", "4e", 0.4229, 0.0049, 0.5501], ["B", "4e", 0.2127, 0.6998, 0.2458], ["N", "4e", 0.151, 0.3934, 0.5461], ["F", "4e", 0.129, 0.6242, 0.1302], ["F", "4e", 0.0934, 0.7092, 0.7693], ["F", "4e", 0.2952, 0.5159, 0.3202], ["F", "4e", 0.3316, 0.636, 0.7619]], "relaxed_in": "r²SCAN+rVV10", "before_relaxation": {"source": "a measured one from the Crystallography Open Database", "space_group": "P2_1/c", "cell": {"a": 9.324, "b": 6.228, "c": 13.521, "beta": 120}, "sites": [["C", "4e", 0.051, 0.1324, 0.091], ["C", "4e", 0.0995, 0.5319, 0.456], ["C", "4e", 0.312, 0.1238, 0.515], ["C", "4e", 0.3147, 0.2074, 0.0963], ["H", "4e", 0.0859, 0.2252, 0.1548], ["H", "4e", 0.1694, 0.5546, 0.4246], ["H", "4e", 0.2213, 0.0228, 0.4962], ["H", "4e", 0.2956, 0.1931, 0.445], ["H", "4e", 0.3421, 0.2247, 0.6699], ["H", "4e", 0.4012, 0.0995, 0.1112], ["H", "4e", 0.4175, 0.046, 0.5512], ["B", "4e", 0.2145, 0.6898, 0.2417], ["N", "4e", 0.1488, 0.4015, 0.5463], ["F", "4e", 0.1132, 0.6204, 0.1307], ["F", "4e", 0.1179, 0.7041, 0.7772], ["F", "4e", 0.2903, 0.5119, 0.3125], ["F", "4e", 0.3313, 0.6739, 0.744]]}}, "measured": ["Measured at 173 K: a = 9.324 Å, b = 6.228 Å, c = 13.521 Å and β = 120.00° (Lu et al., Acta Crystallographica C, 2009; COD 2017096). The relaxed volume is 7.3% smaller. In the measured cell, the relaxed fractional coordinates put the farthest atom 0.34 Å from its measured place."], "notes_on_the_results": {"notes": ["DFT reaches this structure both by itself and after a learned potential has taken the relaxation's first steps. No distortion of lower symmetry was looked for, except any that an order of spins or orbitals brings, so the crystal may be unstable against one.", "Its volume ends 7% smaller than in the measured structure from which it began. The calculation leaves out thermal and zero-point expansion.", "The strongest bonds, judged by their lengths, form separate C₈H₁₄N₂ and BF₄ groups, and the shortest contact between those is H–F at 2.08 Å. Between atoms other than H it is C–F at 2.85 Å.", "No moments survive from a start with parallel spins.", "The band gap is direct, at the zone-boundary point k = (0.5, 0, 0). Here k is in the reciprocal axes of the conventional cell."]}, "run_times": {"relaxation_and_ground_state": ["The learned potential PET-MAD, first guess at the structure, which DFT may not use (68 atoms): 37 s on 4 vCPUs (AMD EPYC).", "r²SCAN+rVV10 single point, 2 runs (68 atoms, 18 k-points, spin-polarised): 7 to 17 s each on 16 vCPUs.", "r²SCAN+rVV10 relaxation, 4 runs (68 atoms): from 17 s (12 k-points, 6 steps) to 27 s (12 k-points, 9 steps) on 16 vCPUs, summing to 91 s.", "r²SCAN+rVV10 single point with band energies, 3 runs (68 atoms, 18 k-points): from 9 s (bands at 17 k-points) to 35 s (bands at 45 k-points) on 16 vCPUs, summing to 63 s.", "Together these used 50 vCPU-minutes."]}}